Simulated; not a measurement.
{"formula": "MgMnRh4Ga2", "space_group": "P4/mmm", "property": "surface energy and work function", "of": {"face": "(1 0 1)", "termination": "half a plane of MgMn, with 2 Rh at 0.87 Å beneath it as cut"}, "method": {"name": "r²SCAN on a slab", "program": "dft", "known_error": "In our r²SCAN tests on four faces of Fe and Ni, work functions were 0.25 to 1.0 eV too low, and Fe's mean surface energy matched measurement; other magnets' are untested."}, "notes": ["The slab was started in the crystal's magnetic order, and no other was tried at the face.", "The surface stress is rough: in our test on one face of a metal, it went from 0.8 to 1.9 N/m with the mesh and the thickness.", "The moments are sizes, for each element's outermost atoms, however deep those lie. Each is within a sphere whose radius is about 0.4 of its atom's shortest bond, so a change in that bond at the face changes the value by that alone.", "The cut leaves half of one plane on each side, and a face that ends in a whole plane can have very different values.", "The cut breaks 19.0 Rh–Rh (2.98 to 3.07 Å), 12.7 Mg–Rh (2.63 Å), 12.7 Mn–Rh (2.60 Å), 12.7 Rh–Ga (2.60 to 2.63 Å), 9.5 Mg–Ga (3.02 Å) and 9.5 Mn–Ga (3.02 Å) bonds per nm², for the two new faces together.", "The slab is bare and stoichiometric. A learned potential (PET-OMat) chose its cut and starting positions, from which r²SCAN relaxed it. A reconstruction may have been missed, and no other thickness was tried.", "The remaining notes are on the crystal's structure and ground state.", "r²SCAN can give a metal moments that are too large, or that the real one lacks, and can choose the wrong order."], "values": {"surface_energy_J_per_m2": 2.21, "work_function_eV": 3.87, "tensile_surface_stress_averaged_over_directions_N_per_m": 2.3, "outer_atoms_move_out_from_slab_middle_A": {"Mn": -0.09, "Mg": 0.01}, "moment_within_spheres_of_topmost_atoms_μB": {"Mn": 4.11}, "their_moment_within_spheres_in_the_crystal_μB": {"Mn": 3.83}}, "structure": {"cell": {"a": 4.267, "c": 6.04}, "sites": [["Mg", "1a", 0, 0, 0], ["Mn", "1d", 0.5, 0.5, 0.5], ["Rh", "4i", 0, 0.5, 0.2538], ["Ga", "1b", 0, 0, 0.5], ["Ga", "1c", 0.5, 0.5, 0]], "relaxed_in": "r²SCAN", "starting_structure": "a calculated one from the Open Quantum Materials Database", "slab": {"atoms": 64, "thickness_A": 13.9, "surface_cell": {"a": 7.4, "b": 8.53, "gamma": 90.0}}}, "ground_state": {"method": "r²SCAN", "program": "dft", "energy_above_hull_meV_per_atom": 0, "magnetic_order": "antiferromagnetic"}, "notes_on_the_results": {"notes": ["Another cut of this face gives 2.22 J/m², as the mean of its two sides.", "Another cut of this face gives 2.25 J/m², as the mean of its two sides."]}, "run_times": {"this_property": ["The learned potential PET-OMat, first guess at the structure, which DFT may not use (16 atoms): 11 s on 4 vCPUs (Intel Xeon).", "The learned potential PET-OMat, screening and relaxations of candidate slabs, 3 runs (at most 96 atoms): from 33 s (1 face) to 3.3 min (11 faces) on 16 vCPUs (AMD EPYC), summing to 4.8 min.", "r²SCAN relaxation in a fixed cell, 6 runs (spin-polarised, cell with vacuum): from 48 s (32 atoms, 45 k-points, 4 steps) to 11 min (64 atoms, 25 k-points, 5 steps) on 16 vCPUs, summing to 23 min.", "r²SCAN single point, 10 runs (spin-polarised): from 34 s (16 atoms, 1,024 k-points) to 8.7 min (64 atoms, 56 k-points, cell with vacuum) on 16 vCPUs, summing to 30 min.", "Together these used 15 vCPU-hours.", "These runs were for 6 cuts of its faces together."]}}